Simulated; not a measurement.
{"material": "amorphous Al₈₉Y₁₁ oxide", "family": "amorphous high-κ oxides", "design": {"base": "Al", "second": "Y", "second_percent": 11, "third": null, "third_percent": 0, "fourth": null, "fourth_percent": 0, "nitrogen": 0}, "nominal_atomic_percent": {"Al": 35.6, "O": 60.0, "Y": 4.4}, "method": "One cell of this glass, which learned potentials quenched from the melt and DFT then relaxed. One cell's values scatter about the glass's. Springs kept the hot anions from pairing. So fast a quench leaves more disorder than a real glass has, and the composition may really crystallise or unmix. VASP then calculated the cells in r²SCAN+rVV10 at one k-point, without spin. A cell counts as relaxed if no force is over 0.15 eV/Å. A learned potential proposes how the ions follow a strain or a field, and directions in which it slides are pinned. That can leave one cell's modulus a fifth too high. The moduli are Voigt's averages, an upper bound. Neighbours are counted within 1.32 times the cation's usual distance to its three nearest anions, and their means are over the cations. The mean bond length averages each kind of bond's median. The formation energy is from the elements' crystals and molecules, whose runs had their own cutoff and k-meshes, with no correction. The electrons' responses are plain r²SCAN's. The spectrum is of independent electrons on a finer mesh, with the empty bands raised by HSE06's shift. Tauc's line is fitted where α is 30,000 to 200,000 per cm, and no gap is given where it ends well below the cells' lowest transitions. The index is at 633 nm, from ε∞ in a finite field, with that spectrum's dispersion.", "check_against_measurements": {"summary": "Against measurements on dense films and bulk glasses of oxides and oxynitrides, this method's mean error, and its root-mean-square error in a change, were: density 1% low and 5% (45 cases); Young's modulus 18% low and 21% (29 cases); index 1% high and 3% (34 cases); dielectric constant κ 3% low and 37% (76 cases); Tauc gap 13% low and 23% (31 cases, and 1 with no value). Over amorphous materials of all sorts, they were 1% high and 2% for 50 bond lengths, and 1% high and 13% for 53 coordination numbers. No formation energy or thermal conductivity was compared.", "properties": {"density": {"bar": "met", "least_change_taken_as_resolved": "12%"}, "Young's modulus": {"bar": "missed, with an error in a change of 21% (23% among films), against a bar of 11% and 64% for predicting no change", "least_change_taken_as_resolved": "26%"}, "refractive index": {"bar": "missed, with an error in a change of 4.1% among films, against a bar of 3.5% and 19% for predicting no change", "least_change_taken_as_resolved": "7%"}, "dielectric constant κ": {"bar": "missed, with an error in a change of 37% (45% among films), against a bar of 15% and 90% for predicting no change", "least_change_taken_as_resolved": "57%"}, "Tauc gap": {"bar": "missed, with an error in a change of 23%, against a bar of 9% and 39% for predicting no change", "least_change_taken_as_resolved": "26%"}, "mean bond length": {"bar": "missed, with an error in a change of 2.7% among films, against a bar of 2% and 22% for predicting no change", "least_change_taken_as_resolved": "4%"}, "mean coordination number": {"bar": "missed, with an error in a change of 13% (15% among films), against a bar of 10% and 69% for predicting no change", "least_change_taken_as_resolved": "17%"}}}, "atoms_in_the_cell": {"Al": 35, "O": 60, "Y": 5}, "density_g_per_cm3": 3.339, "youngs_modulus_gpa": 118.863, "mean_coordination": 4.55, "mean_bond_length_angstrom": 1.871, "formation_energy_ev_per_atom": -3.3, "static_dielectric_constant": 9.321, "refractive_index": 1.701, "tauc_gap_ev": 5.772, "bulk_modulus_gpa": 102.915, "shear_modulus_gpa": 45.454, "electronic_dielectric_constant": 2.845, "hse06_gap_between_levels_at_gamma_ev": 5.448, "failures": [], "structure_from_the_learned_potential": {"cubic_cell_side_angstrom": 10.535, "positions_angstrom": {"Al": [[4.223, 4.315, 2.11], [9.469, 10.192, 9.664], [6.648, 9.915, 10.348], [4.362, 8.307, 8.834], [3.136, 3.256, 4.739], [9.726, 6.897, 9.041], [4.108, 3.578, 9.704], [5.817, 6.096, 0.535], [7.748, 2.706, 5.683], [5.845, 0.209, 5.219], [10.508, 10.276, 4.436], [8.013, 8.241, 5.277], [9.622, 0.116, 6.905], [8.464, 7.785, 0.935], [1.785, 7.42, 7.474], [2.25, 4.113, 7.156], [6.92, 1.981, 10.304], [5.563, 6.567, 3.936], [0.901, 2.062, 8.757], [7.173, 8.995, 7.603], [5.409, 3.05, 6.97], [8.92, 3.722, 3.384], [2.549, 6.23, 3.576], [3.876, 8.242, 5.708], [7.49, 4.586, 8.388], [6.035, 6.416, 6.94], [6.304, 2.156, 2.845], [4.037, 1.023, 9.293], [1.946, 2.706, 0.853], [0.064, 2.568, 5.934], [0.686, 9.195, 1.727], [6.248, 9.317, 2.748], [10.295, 1.291, 1.993], [9.921, 6.611, 3.283], [3.576, 8.193, 1.326]], "O": [[0.608, 0.751, 5.832], [6.193, 8.851, 9.038], [3.392, 2.132, 0.023], [6.697, 8.044, 3.881], [0.894, 6.248, 4.071], [5.136, 2.528, 8.663], [4.342, 9.863, 5.249], [10.269, 10.437, 0.819], [0.564, 2.803, 10.307], [3.881, 7.214, 4.312], [6.056, 1.771, 5.933], [9.439, 3.755, 5.117], [5.399, 5.834, 2.335], [3.882, 3.64, 6.368], [0.057, 6.022, 10.335], [4.63, 2.673, 2.743], [8.969, 1.693, 6.413], [8.973, 5.486, 8.277], [6.928, 9.663, 5.991], [6.227, 0.421, 3.468], [3.167, 1.507, 4.718], [4.587, 9.222, 2.284], [4.756, 7.656, 7.136], [2.286, 8.63, 6.325], [9.881, 7.927, 2.066], [7.044, 3.79, 6.887], [2.706, 7.544, 8.94], [2.265, 9.28, 0.968], [2.85, 4.418, 8.862], [1.538, 1.585, 2.104], [9.084, 5.264, 2.549], [7.388, 3.001, 3.958], [9.21, 8.353, 9.977], [4.961, 4.541, 0.339], [7.177, 9.018, 1.273], [1.239, 9.64, 3.388], [2.653, 6.825, 1.91], [3.904, 10.016, 8.458], [9.72, 2.929, 2.038], [1.84, 5.802, 6.785], [0.044, 0.532, 8.511], [0.063, 7.476, 7.666], [2.581, 4.254, 1.264], [7.516, 7.436, 6.867], [2.561, 1.671, 8.221], [5.935, 5.738, 5.368], [9.55, 0.726, 3.434], [9.024, 6.895, 4.746], [9.449, 9.397, 5.525], [0.518, 3.301, 7.556], [7.779, 3.354, 9.574], [1.529, 3.498, 5.424], [8.604, 9.811, 8.049], [7.578, 6.326, 0.475], [7.975, 0.534, 10.128], [5.514, 0.699, 10.387], [7.062, 2.538, 1.377], [4.635, 7.446, 0.053], [6.051, 5.581, 8.494], [3.365, 4.668, 3.699]], "Y": [[2.687, 0.287, 6.543], [2.189, 5.934, 10.393], [9.273, 4.313, 0.417], [3.186, 0.399, 2.888], [10.236, 5.701, 6.167]]}}, "structure_relaxed_by_dft": {"cubic_cell_side_angstrom": 10.531, "positions_angstrom": {"Al": [[4.236, 4.302, 2.099], [9.474, 10.18, 9.66], [6.652, 9.909, 10.342], [4.366, 8.299, 8.827], [3.117, 3.272, 4.761], [9.707, 6.892, 9.047], [4.087, 3.573, 9.711], [5.816, 6.088, 0.524], [7.738, 2.708, 5.694], [5.837, 0.215, 5.214], [10.509, 10.269, 4.43], [8.008, 8.251, 5.269], [9.618, 0.114, 6.905], [8.463, 7.778, 0.943], [1.78, 7.417, 7.473], [2.231, 4.116, 7.167], [6.944, 1.973, 10.313], [5.571, 6.56, 3.925], [0.9, 2.056, 8.759], [7.17, 8.992, 7.598], [5.39, 3.059, 6.97], [8.916, 3.733, 3.401], [2.555, 6.218, 3.573], [3.871, 8.239, 5.697], [7.482, 4.584, 8.389], [6.036, 6.411, 6.93], [6.327, 2.151, 2.834], [4.038, 1.024, 9.287], [1.94, 2.702, 0.859], [0.05, 2.574, 5.947], [0.694, 9.198, 1.723], [6.245, 9.317, 2.74], [10.289, 1.294, 1.99], [9.924, 6.613, 3.283], [3.574, 8.19, 1.316]], "O": [[0.604, 0.76, 5.823], [6.19, 8.85, 9.031], [3.378, 2.113, 0.025], [6.693, 8.046, 3.877], [0.898, 6.232, 4.064], [5.1, 2.529, 8.648], [4.336, 9.857, 5.23], [10.279, 10.441, 0.811], [0.554, 2.787, 10.314], [3.886, 7.194, 4.312], [6.04, 1.774, 5.936], [9.423, 3.764, 5.133], [5.401, 5.827, 2.327], [3.867, 3.667, 6.376], [0.031, 6.001, 10.337], [4.656, 2.65, 2.687], [8.96, 1.694, 6.422], [8.957, 5.492, 8.258], [6.92, 9.664, 5.988], [6.229, 0.423, 3.462], [3.197, 1.526, 4.721], [4.584, 9.226, 2.271], [4.757, 7.654, 7.122], [2.282, 8.626, 6.32], [9.887, 7.928, 2.063], [7.027, 3.787, 6.894], [2.716, 7.528, 8.93], [2.258, 9.258, 0.938], [2.828, 4.415, 8.869], [1.538, 1.583, 2.113], [9.059, 5.275, 2.563], [7.388, 2.994, 3.967], [9.207, 8.349, 9.983], [4.976, 4.524, 0.333], [7.179, 9.015, 1.273], [1.25, 9.644, 3.383], [2.663, 6.816, 1.91], [3.903, 10.011, 8.457], [9.756, 2.948, 2.077], [1.824, 5.801, 6.783], [0.052, 0.522, 8.504], [0.062, 7.478, 7.684], [2.599, 4.248, 1.245], [7.51, 7.436, 6.854], [2.554, 1.671, 8.212], [5.947, 5.733, 5.357], [9.535, 0.7, 3.417], [9.024, 6.912, 4.741], [9.444, 9.402, 5.522], [0.51, 3.298, 7.569], [7.773, 3.345, 9.562], [1.513, 3.491, 5.433], [8.6, 9.805, 8.049], [7.577, 6.323, 0.465], [7.986, 0.527, 10.134], [5.528, 0.713, 10.379], [7.127, 2.544, 1.384], [4.645, 7.445, 0.052], [6.046, 5.585, 8.489], [3.365, 4.647, 3.686]], "Y": [[2.683, 0.287, 6.538], [2.166, 5.938, 10.392], [9.245, 4.297, 0.44], [3.215, 0.431, 2.887], [10.205, 5.72, 6.177]]}}, "run_times": ["melt and quench on the learned potential PET-MAD-S 1.6 (with VASP's single points, to correct its pressure), 6 runs (100 atoms): 3,550 to 8,076 s each on 4 vCPUs (AMD EPYC, Intel Xeon).", "r²SCAN+rVV10 relaxation in VASP, 6 runs (100 atoms): 233 to 425 s each on 16 vCPUs (AMD EPYC, Intel Xeon).", "r²SCAN response to a field in VASP, 4 runs (100 atoms): 595 to 1,745 s each on 16 vCPUs (AMD EPYC, Intel Xeon).", "r²SCAN+rVV10 force constants in VASP, 4 runs (100 atoms): 400 to 437 s each on 16 vCPUs (AMD EPYC, Intel Xeon).", "r²SCAN+rVV10 elastic constants in VASP, 6 runs (100 atoms): 539 to 1,568 s each on 16 vCPUs (AMD EPYC, Intel Xeon).", "HSE06 levels in VASP, 4 runs (100 atoms): 137 to 217 s each on 16 vCPUs (AMD EPYC).", "r²SCAN optical spectrum in VASP, 4 runs (100 atoms): 517 to 775 s each on 16 vCPUs (AMD EPYC)."]}